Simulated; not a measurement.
{"formula": "AgAsS2O8", "space_group": "R-3", "property": "orbital make-up of the electronic states", "method": {"name": "r²SCAN, with Löwdin's projections of the states", "program": "our DFT code", "known_error": "In our tests on 61 crystals, our DFT code and VASP agreed within 0.05 eV on a centre and 1 point on a share nine times in ten, but another choice of orbitals often changes a share by 10 to 60% of itself, and typically moves a centre by 0.1 eV, or by 0.3 for an early metal's d and 0.7 for a metal's p."}, "notes": ["Our DFT code projects the states on free atoms' orbitals, made orthogonal by Löwdin's method, and our own script averages over energy, so counts and shares are approximate.", "A shell's centre is the mean energy of the middle 80% of its filled states, over all its element's atoms, and its marks are the means around their 10% and 90% points. Its count includes its share of the bonds, so a formally empty shell has one too.", "What a shell has below the lowest energy that is counted, as in the 2s bands of N, O and F, is left out, so its count can be short.", "Energies are from the valence-band top, and states are counted down to −12 eV, or −17 for As 4s. A shell may have gaps between its marks, so its centre is a mean and needn't be a level. Weight in a distant band can pull a mark far out, and the centre too.", "The shares of the highest filled and the lowest empty state are means over any states that are degenerate with them. Those within 0.3 eV can differ, since a flatter band nearby can outweigh that state.", "The remaining notes are on the crystal's structure and ground state.", "r²SCAN puts Cu's and Ag's filled d levels too high, so such a compound's gap is typically 0.8 to 1.5 eV too narrow, and can close."], "caution": "Some of these results are doubtful; see the notes after them.", "structure": {"cell": {"a": 4.82, "c": 21.869}, "sites": [["Ag", "3a", 0, 0, 0], ["As", "3b", 0, 0, 0.5], ["S", "6c", 0, 0, 0.2491], ["O", "6c", 0, 0, 0.3154], ["O", "18f", 0.002, 0.2925, 0.2255]], "relaxed_in": "r²SCAN", "starting_structure": "a calculated one from the Alexandria database"}, "values": {"filled_shells": {"Ag 4d": {"electrons_per_atom": 10.0, "centre_eV": -0.97, "lower_mark_eV": -2.1, "upper_mark_eV": -0.5}, "As 4s": {"electrons_per_atom": 1.9, "centre_eV": -8.13, "lower_mark_eV": -12.4, "upper_mark_eV": -0.2}, "As 4p": {"electrons_per_atom": 1.4, "centre_eV": -6.59, "lower_mark_eV": -10.0, "upper_mark_eV": -2.6}, "S 3p": {"electrons_per_atom": 1.2, "centre_eV": -6.82, "lower_mark_eV": -8.4, "upper_mark_eV": -4.0}, "O 2p": {"electrons_per_atom": 4.8, "centre_eV": -3.71, "lower_mark_eV": -7.9, "upper_mark_eV": -1.1}}, "shares_within_0.3_eV_of_the_valence_band_top_percent": {"O 2p": 69, "As 4s": 14, "Ag 4d": 13, "the rest": 3}, "shares_within_0.3_eV_of_the_conduction_band_bottom_percent": {"As 4p": 24, "O 2p": 8, "S 3p": 2, "the rest": 66}, "shares_of_the_highest_filled_state_percent": {"O 2p": 70, "As 4s": 14, "Ag 4d": 14, "the rest": 3}, "shares_of_the_lowest_empty_state_percent": {"As 4p": 20, "O 2p": 6, "the rest": 74}}, "ground_state": {"method": "r²SCAN", "program": "our DFT code", "energy_above_hull_meV_per_atom": 73, "magnetic_order": "none"}, "notes_on_the_results": {"notes": ["The rest of the states lies in shells that aren't named, such as most elements' outer s, or in no orbital, as between the atoms. At the conduction-band bottom it is so large that the named shells are a poor description. Most metals' empty p shells aren't projected on, so their neighbours' counts and shares take in part of that weight."]}, "run_times": {"this_property": ["Our DFT code, r²SCAN single point with density of states (12 atoms, 6×6×6 k-mesh, 14×14×14 k-mesh for the density of states): 21 s on 16 vCPUs (AMD EPYC)."]}}